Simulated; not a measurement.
{"series": "Selective deposition: a molecule's loss from a layer of EtOH [ethanol] on amorphous Ta₂O₅ with 4.7 OH per nm², by each co-reactant", "what_changes": "the co-reactant", "about": "These values are gathered from the members' own records, and the series may have further members that aren't given here. A pair of members is compared in the methods that have both. The methods disagree on it if two put it in opposite orders, each by more than any stated margin, and it's otherwise too close to tell if one is within that margin. Signs are counted likewise. A percentage is null where the mean size is within the margin. Agreement between methods doesn't show that they're right.", "quantities": [{"quantity": "the energy of the fastest reaction's top, from the reactants, in eV", "methods_and_checks": ["Each member is the first loss from one small, full layer, of a molecule from its better-held half (or of the nearest pairs, for a disulfide). A molecule's going back as it came is left out of the losses by heat. Which sorts were searched depends on what lies near those molecules, such as a proton of the face's, so a difference between members may be their packings' doing. A lower path, or another reaction altogether, may exist. Plane-wave PAW DFT on slabs in the DFT code. Learned potentials proposed the structures, r²SCAN+rVV10 converged them, and any other method is a single point on those. Energies have no zero-point terms. The fastest of the searched reactions is taken for each member, by transition-state theory at 250 °C and 10 Pa, so its sort can change along the series. No rate can exceed the gas's collisions with a site. A star marks what is bound to the surface, and an amorphous face is one small patch, whose sites may not be typical. A product can fall back until its by-product leaves, or until a further step uses it up, which is assumed to take a second. An H atom that splits off an arriving molecule on a metal is assumed not to return. This method's transition states missed our check against measurements: r²SCAN+rVV10 put 18 of 19, mostly of small molecules on silicon and metals, lower against the gas than experiments do, and was off by 0.38 eV on average (76% of their mean size, or 3.7 decades in a rate at 250 °C), and rev-vdW-DF2 by 0.30 eV (59%). A second check judged r²SCAN+rVV10's mean errors by pass marks that we fixed beforehand. Its measurements are mostly of small molecules, and its desorptions mostly of weakly bound ones, near 200 K. The 55 free-energy barriers to desorption from metals were 22% off, mostly too high, which passes, but is no better than guessing one value for all (rev-vdW-DF2 was 30% off, mostly too low, and misses). Without Au and Ag r²SCAN+rVV10's error is 32%, which would miss. The 31 on bare oxides and graphite were 18% off, which passes (rev-vdW-DF2 was 29% off, and misses). The 20 prefactors of desorption were 1.5 decades off, mostly too high, which only just passes, but is no better than guessing one value for all. The 16 free-energy barriers to a first reaction on metals were 26% off, mostly too low, which misses (rev-vdW-DF2 was 26% off, mostly too low, and misses). The 14 free-energy barriers to a layer's decomposition on metals were 51% off, mostly too high, which misses, and is no better than guessing one value for all (rev-vdW-DF2 was 50% off, and misses). The worst was four times too high, in a perfect layer that left its fragments no free site, and 3 more layers gave no value. The 10 chances that a precursor reacts at a collision were 4.2 decades off, too high in 8, which misses, and is no better than guessing one value for all (rev-vdW-DF2 was 4.0 decades off, too high in 8, and misses). About half of those references are our estimates from the dose that saturates a face, whereas the calculation is for its best site. The 12 chances that H₂ or CH₄ reacts at a collision with a metal were 1.6 decades off, too high in 12, which passes (rev-vdW-DF2 was 1.0 decades off, too high in 10, and passes). The 43 full layers' densities were 27% off, which misses. On metals the outcome was right for 42 of 43 molecules that react on heating, and 18 of 27 that leave whole, which misses. Another 5 of its slowest cases hadn't ended. No rate was checked for a precursor of Mo, Ru or Hf, on a native oxide, or for any precursor on a layer. These are calculated steps on ideal slabs, and no forecast of whether or where a film grows, even where the methods agree. A rule that we built on such steps called 22 of 50 published cases of selective deposition rightly (44%), where always saying “no selectivity” gets 25."], "members": [{"member": "H₂ [hydrogen]", "note": "C₂H₅O* + H₂ → EtOH + H*. A stretch of its way has no located saddle, and a higher one may lie there. Its top has no imaginary vibration among the atoms that were moved, so it's very flat, or needs more of the face to move. Where a top has no imaginary vibration, its softest one is taken as the reaction's. In r²SCAN+rVV10 its products lie 0.78 eV above that top, which can matter more to its rate. The layer is crowded, in that its weakest molecule gains 0.4 eV less than a lone one in r²SCAN+rVV10. Any one molecule's loss can relieve that, so a fast loss may only thin the layer.", "r²SCAN+rVV10": 1.16, "rev-vdW-DF2": 1.12, "optB88-vdW": 1.19, "HSE06-D3(BJ)": 1.11, "ωB97M-V": 1.31}, {"member": "H₂O [water]", "note": "C₂H₅O* + H₂O → EtOH + OH*. In r²SCAN+rVV10 its products lie 0.36 eV above that top, which can matter more to its rate. The layer is crowded, in that its weakest molecule gains 0.4 eV less than a lone one in r²SCAN+rVV10. Any one molecule's loss can relieve that, so a fast loss may only thin the layer. ", "r²SCAN+rVV10": -0.03, "rev-vdW-DF2": 0.04, "optB88-vdW": -0.01, "HSE06-D3(BJ)": 0.12, "ωB97M-V": 0.07}], "agreement": {"margin": 0.03, "all methods": {"on_each_member's_sign": {"agree": 1, "disagree": 0, "too_close_to_tell": 1}, "on_each_pair's_order": {"agree": 1, "disagree": 0}}, "rev-vdW-DF2 against r²SCAN+rVV10": {"on_each_member's_sign": {"agree": 1, "disagree": 0, "too_close_to_tell": 1}, "on_each_pair's_order": {"agree": 1, "disagree": 0}, "mean_difference": 0.015, "mean_absolute_difference_as_percent_of_the_mean_size": 9.2, "mean_absolute_difference_in_changes_between_members_as_percent_of_their_mean_size": 9.2}, "optB88-vdW against r²SCAN+rVV10": {"on_each_member's_sign": {"agree": 1, "disagree": 0, "too_close_to_tell": 1}, "on_each_pair's_order": {"agree": 1, "disagree": 0}, "mean_difference": 0.025, "mean_absolute_difference_as_percent_of_the_mean_size": 4.2, "mean_absolute_difference_in_changes_between_members_as_percent_of_their_mean_size": 0.8}, "HSE06-D3(BJ) against r²SCAN+rVV10": {"on_each_member's_sign": {"agree": 1, "disagree": 0, "too_close_to_tell": 1}, "on_each_pair's_order": {"agree": 1, "disagree": 0}, "mean_difference": 0.05, "mean_absolute_difference_as_percent_of_the_mean_size": 16.8, "mean_absolute_difference_in_changes_between_members_as_percent_of_their_mean_size": 16.8}, "ωB97M-V against r²SCAN+rVV10": {"on_each_member's_sign": {"agree": 1, "disagree": 0, "too_close_to_tell": 1}, "on_each_pair's_order": {"agree": 1, "disagree": 0}, "mean_difference": 0.125, "mean_absolute_difference_as_percent_of_the_mean_size": 21.0, "mean_absolute_difference_in_changes_between_members_as_percent_of_their_mean_size": 4.2}}}, {"quantity": "the fastest reaction's barrier from the bound molecule, in eV", "methods_and_checks": ["Each member is the first loss from one small, full layer, of a molecule from its better-held half (or of the nearest pairs, for a disulfide). A molecule's going back as it came is left out of the losses by heat. Which sorts were searched depends on what lies near those molecules, such as a proton of the face's, so a difference between members may be their packings' doing. A lower path, or another reaction altogether, may exist. Plane-wave PAW DFT on slabs in the DFT code. Learned potentials proposed the structures, r²SCAN+rVV10 converged them, and any other method is a single point on those. Energies have no zero-point terms. The fastest of the searched reactions is taken for each member, by transition-state theory at 250 °C and 10 Pa, so its sort can change along the series. No rate can exceed the gas's collisions with a site. A star marks what is bound to the surface, and an amorphous face is one small patch, whose sites may not be typical. A product can fall back until its by-product leaves, or until a further step uses it up, which is assumed to take a second. An H atom that splits off an arriving molecule on a metal is assumed not to return. This method's transition states missed our check against measurements: r²SCAN+rVV10 put 18 of 19, mostly of small molecules on silicon and metals, lower against the gas than experiments do, and was off by 0.38 eV on average (76% of their mean size, or 3.7 decades in a rate at 250 °C), and rev-vdW-DF2 by 0.30 eV (59%). A second check judged r²SCAN+rVV10's mean errors by pass marks that we fixed beforehand. Its measurements are mostly of small molecules, and its desorptions mostly of weakly bound ones, near 200 K. The 55 free-energy barriers to desorption from metals were 22% off, mostly too high, which passes, but is no better than guessing one value for all (rev-vdW-DF2 was 30% off, mostly too low, and misses). Without Au and Ag r²SCAN+rVV10's error is 32%, which would miss. The 31 on bare oxides and graphite were 18% off, which passes (rev-vdW-DF2 was 29% off, and misses). The 20 prefactors of desorption were 1.5 decades off, mostly too high, which only just passes, but is no better than guessing one value for all. The 16 free-energy barriers to a first reaction on metals were 26% off, mostly too low, which misses (rev-vdW-DF2 was 26% off, mostly too low, and misses). The 14 free-energy barriers to a layer's decomposition on metals were 51% off, mostly too high, which misses, and is no better than guessing one value for all (rev-vdW-DF2 was 50% off, and misses). The worst was four times too high, in a perfect layer that left its fragments no free site, and 3 more layers gave no value. The 10 chances that a precursor reacts at a collision were 4.2 decades off, too high in 8, which misses, and is no better than guessing one value for all (rev-vdW-DF2 was 4.0 decades off, too high in 8, and misses). About half of those references are our estimates from the dose that saturates a face, whereas the calculation is for its best site. The 12 chances that H₂ or CH₄ reacts at a collision with a metal were 1.6 decades off, too high in 12, which passes (rev-vdW-DF2 was 1.0 decades off, too high in 10, and passes). The 43 full layers' densities were 27% off, which misses. On metals the outcome was right for 42 of 43 molecules that react on heating, and 18 of 27 that leave whole, which misses. Another 5 of its slowest cases hadn't ended. No rate was checked for a precursor of Mo, Ru or Hf, on a native oxide, or for any precursor on a layer. These are calculated steps on ideal slabs, and no forecast of whether or where a film grows, even where the methods agree. A rule that we built on such steps called 22 of 50 published cases of selective deposition rightly (44%), where always saying “no selectivity” gets 25."], "members": [{"member": "H₂ [hydrogen]", "note": "C₂H₅O* + H₂ → EtOH + H*. A stretch of its way has no located saddle, and a higher one may lie there. Its top has no imaginary vibration among the atoms that were moved, so it's very flat, or needs more of the face to move. Where a top has no imaginary vibration, its softest one is taken as the reaction's. In r²SCAN+rVV10 its products lie 0.78 eV above that top, which can matter more to its rate. The layer is crowded, in that its weakest molecule gains 0.4 eV less than a lone one in r²SCAN+rVV10. Any one molecule's loss can relieve that, so a fast loss may only thin the layer.", "r²SCAN+rVV10": 1.25, "rev-vdW-DF2": 1.2, "optB88-vdW": 1.3, "HSE06-D3(BJ)": 1.22, "ωB97M-V": 1.42}, {"member": "H₂O [water]", "note": "C₂H₅O* + H₂O → EtOH + OH*. In r²SCAN+rVV10 its products lie 0.36 eV above that top, which can matter more to its rate. The layer is crowded, in that its weakest molecule gains 0.4 eV less than a lone one in r²SCAN+rVV10. Any one molecule's loss can relieve that, so a fast loss may only thin the layer. ", "r²SCAN+rVV10": 0.67, "rev-vdW-DF2": 0.64, "optB88-vdW": 0.66, "HSE06-D3(BJ)": 0.66, "ωB97M-V": 0.73}], "agreement": {"margin": 0.03, "all methods": {"on_each_member's_sign": {"agree": 2, "disagree": 0}, "on_each_pair's_order": {"agree": 1, "disagree": 0}}, "rev-vdW-DF2 against r²SCAN+rVV10": {"on_each_member's_sign": {"agree": 2, "disagree": 0}, "on_each_pair's_order": {"agree": 1, "disagree": 0}, "mean_difference": -0.04, "mean_absolute_difference_as_percent_of_the_mean_size": 4.2, "mean_absolute_difference_in_changes_between_members_as_percent_of_their_mean_size": 3.4}, "optB88-vdW against r²SCAN+rVV10": {"on_each_member's_sign": {"agree": 2, "disagree": 0}, "on_each_pair's_order": {"agree": 1, "disagree": 0}, "mean_difference": 0.02, "mean_absolute_difference_as_percent_of_the_mean_size": 3.1, "mean_absolute_difference_in_changes_between_members_as_percent_of_their_mean_size": 10.3}, "HSE06-D3(BJ) against r²SCAN+rVV10": {"on_each_member's_sign": {"agree": 2, "disagree": 0}, "on_each_pair's_order": {"agree": 1, "disagree": 0}, "mean_difference": -0.02, "mean_absolute_difference_as_percent_of_the_mean_size": 2.1, "mean_absolute_difference_in_changes_between_members_as_percent_of_their_mean_size": 3.4}, "ωB97M-V against r²SCAN+rVV10": {"on_each_member's_sign": {"agree": 2, "disagree": 0}, "on_each_pair's_order": {"agree": 1, "disagree": 0}, "mean_difference": 0.115, "mean_absolute_difference_as_percent_of_the_mean_size": 12.0, "mean_absolute_difference_in_changes_between_members_as_percent_of_their_mean_size": 19.0}}}, {"quantity": "the fastest reaction's effective free-energy barrier G at 250 °C and 10 Pa, in eV, such that its rate for a site is (kT/h) exp(−G/kT)", "methods_and_checks": ["Each member is the first loss from one small, full layer, of a molecule from its better-held half (or of the nearest pairs, for a disulfide). A molecule's going back as it came is left out of the losses by heat. Which sorts were searched depends on what lies near those molecules, such as a proton of the face's, so a difference between members may be their packings' doing. A lower path, or another reaction altogether, may exist. Plane-wave PAW DFT on slabs in the DFT code. Learned potentials proposed the structures, r²SCAN+rVV10 converged them, and any other method is a single point on those. Energies have no zero-point terms. The fastest of the searched reactions is taken for each member, by transition-state theory at 250 °C and 10 Pa, so its sort can change along the series. No rate can exceed the gas's collisions with a site. A star marks what is bound to the surface, and an amorphous face is one small patch, whose sites may not be typical. A product can fall back until its by-product leaves, or until a further step uses it up, which is assumed to take a second. An H atom that splits off an arriving molecule on a metal is assumed not to return. This method's transition states missed our check against measurements: r²SCAN+rVV10 put 18 of 19, mostly of small molecules on silicon and metals, lower against the gas than experiments do, and was off by 0.38 eV on average (76% of their mean size, or 3.7 decades in a rate at 250 °C), and rev-vdW-DF2 by 0.30 eV (59%). A second check judged r²SCAN+rVV10's mean errors by pass marks that we fixed beforehand. Its measurements are mostly of small molecules, and its desorptions mostly of weakly bound ones, near 200 K. The 55 free-energy barriers to desorption from metals were 22% off, mostly too high, which passes, but is no better than guessing one value for all (rev-vdW-DF2 was 30% off, mostly too low, and misses). Without Au and Ag r²SCAN+rVV10's error is 32%, which would miss. The 31 on bare oxides and graphite were 18% off, which passes (rev-vdW-DF2 was 29% off, and misses). The 20 prefactors of desorption were 1.5 decades off, mostly too high, which only just passes, but is no better than guessing one value for all. The 16 free-energy barriers to a first reaction on metals were 26% off, mostly too low, which misses (rev-vdW-DF2 was 26% off, mostly too low, and misses). The 14 free-energy barriers to a layer's decomposition on metals were 51% off, mostly too high, which misses, and is no better than guessing one value for all (rev-vdW-DF2 was 50% off, and misses). The worst was four times too high, in a perfect layer that left its fragments no free site, and 3 more layers gave no value. The 10 chances that a precursor reacts at a collision were 4.2 decades off, too high in 8, which misses, and is no better than guessing one value for all (rev-vdW-DF2 was 4.0 decades off, too high in 8, and misses). About half of those references are our estimates from the dose that saturates a face, whereas the calculation is for its best site. The 12 chances that H₂ or CH₄ reacts at a collision with a metal were 1.6 decades off, too high in 12, which passes (rev-vdW-DF2 was 1.0 decades off, too high in 10, and passes). The 43 full layers' densities were 27% off, which misses. On metals the outcome was right for 42 of 43 molecules that react on heating, and 18 of 27 that leave whole, which misses. Another 5 of its slowest cases hadn't ended. No rate was checked for a precursor of Mo, Ru or Hf, on a native oxide, or for any precursor on a layer. These are calculated steps on ideal slabs, and no forecast of whether or where a film grows, even where the methods agree. A rule that we built on such steps called 22 of 50 published cases of selective deposition rightly (44%), where always saying “no selectivity” gets 25."], "members": [{"member": "H₂ [hydrogen]", "note": "C₂H₅O* + H₂ → EtOH + H*. A stretch of its way has no located saddle, and a higher one may lie there. Its top has no imaginary vibration among the atoms that were moved, so it's very flat, or needs more of the face to move. Where a top has no imaginary vibration, its softest one is taken as the reaction's. In r²SCAN+rVV10 its products lie 0.78 eV above that top, which can matter more to its rate. In r²SCAN+rVV10 that rate is 10^-12.0 s⁻¹. The layer is crowded, in that its weakest molecule gains 0.4 eV less than a lone one in r²SCAN+rVV10. Any one molecule's loss can relieve that, so a fast loss may only thin the layer.", "r²SCAN+rVV10": 2.6, "rev-vdW-DF2": 2.46, "optB88-vdW": 2.65, "HSE06-D3(BJ)": 2.42, "ωB97M-V": 2.62}, {"member": "H₂O [water]", "note": "C₂H₅O* + H₂O → EtOH + OH*. In r²SCAN+rVV10 its products lie 0.36 eV above that top, which can matter more to its rate. In r²SCAN+rVV10 that rate is 10^1.2 s⁻¹. The layer is crowded, in that its weakest molecule gains 0.4 eV less than a lone one in r²SCAN+rVV10. Any one molecule's loss can relieve that, so a fast loss may only thin the layer. ", "r²SCAN+rVV10": 1.23, "rev-vdW-DF2": 1.3, "optB88-vdW": 1.26, "HSE06-D3(BJ)": 1.38, "ωB97M-V": 1.33}], "agreement": {"margin": 0.05, "all methods": {"on_each_member's_sign": {"agree": 2, "disagree": 0}, "on_each_pair's_order": {"agree": 1, "disagree": 0}}, "rev-vdW-DF2 against r²SCAN+rVV10": {"on_each_member's_sign": {"agree": 2, "disagree": 0}, "on_each_pair's_order": {"agree": 1, "disagree": 0}, "mean_difference": -0.035, "mean_absolute_difference_as_percent_of_the_mean_size": 5.5, "mean_absolute_difference_in_changes_between_members_as_percent_of_their_mean_size": 15.3}, "optB88-vdW against r²SCAN+rVV10": {"on_each_member's_sign": {"agree": 2, "disagree": 0}, "on_each_pair's_order": {"agree": 1, "disagree": 0}, "mean_difference": 0.04, "mean_absolute_difference_as_percent_of_the_mean_size": 2.1, "mean_absolute_difference_in_changes_between_members_as_percent_of_their_mean_size": 1.5}, "HSE06-D3(BJ) against r²SCAN+rVV10": {"on_each_member's_sign": {"agree": 2, "disagree": 0}, "on_each_pair's_order": {"agree": 1, "disagree": 0}, "mean_difference": -0.015, "mean_absolute_difference_as_percent_of_the_mean_size": 8.6, "mean_absolute_difference_in_changes_between_members_as_percent_of_their_mean_size": 24.1}, "ωB97M-V against r²SCAN+rVV10": {"on_each_member's_sign": {"agree": 2, "disagree": 0}, "on_each_pair's_order": {"agree": 1, "disagree": 0}, "mean_difference": 0.06, "mean_absolute_difference_as_percent_of_the_mean_size": 3.1, "mean_absolute_difference_in_changes_between_members_as_percent_of_their_mean_size": 5.8}}}]}